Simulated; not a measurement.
{"material": "amorphous Al₃O₃N", "defect": "interstitial F", "method": "These results are calculated by density functional theory, in the hybrid HSE06 unless a key names another functional. The film is modelled by 6 periodic cells, with no surface, which were chosen from 12 for a low energy and a wide gap. First the learned potential PET-MAD-S 1.6 quenched them from the melt at about 60 K/ps, with springs to keep hot anions from pairing. r²SCAN then aged each by keeping whichever of over 100 local disturbances lowered it, and r²SCAN+rVV10 relaxed it to zero stress. Plain r²SCAN then relaxed its atoms once more. Each site is a random hollow of a cell. The film only relaxes about the defect, and isn't melted or annealed with it, so an impurity that was there during growth may be bonded otherwise. The search can move the defect by a bond or more, and to another place at each charge. Our plane-wave PAW DFT code relaxed each charge at fixed volume and spin, first in r²SCAN (500 eV) from distorted starts and from the neighbouring charges' structures, and then in HSE06 (450 eV) from the best of those, at the k-point (¼, ¼, ¼), with Γ too for the band edges. Spin–orbit coupling and zero-point motion are left out. Charged cells have Kumagai and Oba's correction, and vertical levels that of Gake et al., both in our own code, with the film's dielectric constants from perturbation theory in r²SCAN, at Γ in one to three of its cells.", "known_error": "In our tests, mostly on vacancies, H and main-group guests in oxides and nitrides, a site's thermodynamic level in HSE06 moved by 0.05 eV in VASP at the same structures (root mean square), by 0.2 in a cell four times as large, and by 0.2 with 60% more starts, which moved a mean of six sites by 0.1. Most hardly moved, and a few by 1 eV or more. Those starts moved HSE06's vertical levels by 0.4 eV, and formation energies in both HSE06 and r²SCAN by 0.2, apart from two sites in Si₃N₄. Where we compared them, HSE06's gaps of such cells lay from about 1.5 eV under measured ones (SiO₂ and AlN) to about 1 over (Nb₂O₅), so whether a level near an edge is in a real film's gap isn't settled.", "check_against_measurements": "We found no measured level of an identified defect in an amorphous nitride. In HSE06, eleven vertical levels in amorphous oxides were 0.9 eV from measured absorption, photoemission and detrapping energies (root mean square), which misses our bar of 0.6, though an absorption also has the attraction that these leave out. The error in a change was 1.2 eV, against 2.1 for predicting none. HSE06's thermodynamic levels in two silicate glasses failed against redox potentials in melts: under 80% of pairs were in order, and changes were worse than predicting none. A melt compensates each charge and these cells don't, and the errors follow the defect's charge, by about 1 eV for each unit.", "definitions": "A level is the Fermi level at which two relaxed charges are equal in energy, whatever barrier lies between them. A vertical level keeps the atoms of its first charge, and has no attraction between electron and hole. Each method's edges are its own highest filled and lowest empty levels of the same cell with nothing added. They can be tail states, and they and the film's own traps can lie on the miscoordinated atoms that a fast quench leaves. U is the level at which a charge gains an electron less that at which it loses one. It is given only at sites where every carrier is on or beside the defect, so its mean needn't be the difference of the mean levels. A carrier counts as spread if under about half of it lies in a sphere of 15 atoms' volume. So small a cell can't hold a shallow, hydrogen-like state. A state with no unpaired electron is spin-restricted. Each method has its own state of each charge, which is the lowest that it found, except that one with a spread carrier has to be 0.7 eV lower to count, and one with a carrier trapped elsewhere 0.5 eV. Charges that weren't tried can be lower, as the film itself can trap further carriers. A bond is any contact within 0.45 Å of the covalent radii's sum that no third atom bridges at over 80°. Formation energies have the Fermi level at the method's own valence edge, and exchange atoms with F₂ molecules. They leave out what the glass itself gained, where undoing the defect shows a gain.", "charges_tried": ["0", "−1"], "sites": 6, "levels": [{"charges": "0/−1", "above_valence_edge_in_hse06_ev": {"mean": 1.4, "standard_deviation": 0.41, "sites": 6}, "below_conduction_edge_in_hse06_ev": {"mean": 3.17, "standard_deviation": 0.31, "sites": 6}, "above_valence_edge_by_site_in_hse06_ev": [1.64, 1.93, 1.18, 1.38, 1.53, 0.75], "above_valence_edge_where_all_carriers_are_on_or_beside_the_defect_in_hse06_ev": {"mean": 1.22, "standard_deviation": 0.41, "sites": 3}, "above_valence_edge_in_r2scan_ev": {"mean": 0.81, "standard_deviation": 0.38, "sites": 6}, "notes_on_hse06": ["At 3 of the 6 sites a carrier lies mainly on the film's atoms beyond the defect's first neighbours at charge 0, in a trap that the film has anyway or that the defect made.", "At 3 of the 6 sites the spin changes on the atoms beside the F, and hardly on the F itself."]}], "vertical_levels": [{"from_charge": "0", "to_charge": "−1", "above_valence_edge_in_hse06_ev": {"mean": 2.9, "standard_deviation": 0.25, "sites": 3}, "below_conduction_edge_in_hse06_ev": {"mean": 1.47, "standard_deviation": 0.13, "sites": 3}, "above_valence_edge_by_site_in_hse06_ev": [null, null, null, 3.13, 2.93, 2.64], "notes_on_hse06": ["At 3 of the 6 sites there is no value, as a carrier lay away from the defect, the orbital nearest the gap wasn't the defect's, the changed state wasn't found on it, or a calculation failed. The mean leaves such sites out."]}, {"from_charge": "−1", "to_charge": "0", "above_valence_edge_in_hse06_ev": {"mean": 0.27, "sites": 1}, "below_conduction_edge_in_hse06_ev": {"mean": 4.25, "sites": 1}, "above_valence_edge_by_site_in_hse06_ev": [null, null, null, null, 0.27, null], "notes_on_hse06": ["At 5 of the 6 sites there is no value, as a carrier lay away from the defect, the orbital nearest the gap wasn't the defect's, the changed state wasn't found on it, or a calculation failed. The mean leaves such sites out."]}], "states_in_hse06": [{"charge": "0", "sites_by_where_its_carriers_lie": {"some trapped elsewhere in the film": 3, "on or beside the defect": 3}, "sites_where_it_is_the_lowest_of_the_charges_tried_somewhere_in_the_gap": 6, "sites_by_unpaired_electrons": {"1": 6}, "sites_by_element_with_most_spin": {"N": 6}, "the_guests_spin_and_bonds_are_of": "the 3 of these sites with no carrier elsewhere", "spin_on_the_added_F_where_the_state_has_unpaired_electrons": {"mean": 0.03, "standard_deviation": 0.02, "sites": 3}, "bonds_of_the_added_F": {"Al": {"mean_number": 2.0, "mean_length_angstrom": 1.83}}, "formation_energy_in_hse06_ev": {"mean": -1.99, "standard_deviation": 0.45, "sites": 6}, "formation_energy_in_r2scan_ev": {"mean": -2.3, "standard_deviation": 0.45, "sites": 6}}, {"charge": "−1", "sites_where_it_is_the_lowest_of_the_charges_tried_somewhere_in_the_gap": 6, "sites_by_unpaired_electrons": {"0": 6}, "bonds_of_the_added_F": {"Al": {"mean_number": 1.8, "mean_length_angstrom": 1.81}}, "formation_energy_in_hse06_ev": {"mean": -0.6, "standard_deviation": 0.47, "sites": 6}, "formation_energy_in_r2scan_ev": {"mean": -1.49, "standard_deviation": 0.42, "sites": 6}}], "film": {"cells": 6, "atoms_in_a_cell": {"Al": 48, "N": 16, "O": 48}, "atoms_of_all_its_cells_by_number_of_bonds_in_r2scan": {"Al": {"4": 186, "5": 93, "6": 9}, "N": {"3": 4, "4": 92}, "O": {"2": 8, "3": 255, "4": 25}}, "density_in_r2scan_rvv10_g_per_cm3": 3.16, "static_dielectric_constant_in_r2scan": 9.03, "electronic_dielectric_constant_in_r2scan": 3.19, "gap_in_hse06_ev": 4.57, "gap_in_r2scan_ev": 3.68, "cells_found_to_trap_one_hole_stably_with_nothing_added_in_hse06": "6 of 6", "level_of_that_hole_above_valence_edge_in_hse06_ev": {"mean": 0.97, "standard_deviation": 0.38, "sites": 6}, "cells_found_to_trap_one_electron_stably_with_nothing_added_in_hse06": "0 of 6"}, "run_times": ["a batch of r²SCAN relaxations in our DFT code, 68 runs (112 to 113 atoms): 11 to 713 s each on 16 vCPUs (AMD EPYC, Intel Xeon).", "a batch of r²SCAN single points in our DFT code, 6 runs (112 atoms): 9 to 14 s each on 16 vCPUs (AMD EPYC).", "a batch of HSE06 relaxations in our DFT code, 25 runs (2 to 113 atoms): 12 to 495 s each on 16 vCPUs (AMD EPYC).", "a batch of HSE06 single points in our DFT code, 9 runs (112 to 113 atoms): 21 to 172 s each on 16 vCPUs (AMD EPYC)."]}